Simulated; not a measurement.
{"material": "amorphous Hf₈₈Zr₁₂ oxide", "nominal_atomic_percent": {"Hf": 29.33, "O": 66.67, "Zr": 4.0}, "how_its_cells_were_made": "The learned potential PET-MAD-S 1.6 cooled 6 melts of about 99 atoms (starting temperature 4300 to 4500 K) at 95 to 290 K/ps, with its pressure corrected to DFT's, to 45% of their starting temperature, and then to 300 K in a few ps. VASP, in r²SCAN+rVV10 without spin, then relaxed each glass's atoms and volume at 0 K. Springs kept the hot anions from pairing. So fast a quench leaves more disorder than a real glass has, and the composition may really crystallise or unmix.", "cell": "Number 3 of 6. One cell's values scatter about the glass's.", "atoms_in_the_cell": {"Hf": 29, "O": 66, "Zr": 4}, "structure": {"method": "A learned potential's quench, last relaxed in r²SCAN+rVV10 by our DFT code.", "cubic_cell_side_angstrom": 10.6, "positions_angstrom": {"Hf": [[6.09, 10.17, 0.78], [10.48, 1.05, 7.38], [1.22, 9.06, 4.99], [7.88, 2.78, 2.19], [5.2, 7.05, 9.57], [4.02, 6.28, 1.94], [5.56, 9.27, 6.85], [0.47, 6.77, 7.94], [5.12, 2.63, 0.25], [9.73, 3.51, 9.87], [1.06, 8.2, 1.77], [3.67, 6.53, 6.62], [8.03, 3.51, 5.23], [10.57, 1.32, 4.17], [7.66, 5.69, 0.75], [8.58, 8.88, 2.84], [4.18, 8.65, 4.04], [3.34, 1.03, 6.55], [9.71, 0.2, 10.58], [3.31, 3.62, 3.65], [2.17, 2.21, 9.54], [5.06, 3.67, 7.05], [2.93, 9.48, 9.3], [2.47, 0.68, 1.79], [8.14, 8.75, 8.71], [6.95, 1.68, 8.25], [9.74, 6.63, 5.0], [5.42, 1.02, 3.64], [1.58, 3.91, 6.49]], "O": [[2.84, 7.76, 2.73], [10.32, 5.61, 3.51], [5.34, 5.61, 7.95], [6.82, 9.71, 2.56], [3.5, 4.6, 5.88], [8.03, 7.66, 4.41], [1.89, 0.47, 8.2], [0.86, 6.4, 1.05], [10.57, 8.15, 3.61], [9.07, 7.09, 7.99], [1.44, 10.23, 3.24], [4.72, 5.02, 3.36], [5.65, 3.15, 8.96], [8.27, 7.23, 1.74], [6.03, 4.46, 5.45], [2.65, 7.49, 5.26], [4.91, 8.94, 10.27], [7.56, 4.72, 3.27], [0.95, 0.97, 0.11], [6.62, 3.78, 0.98], [1.32, 2.16, 2.73], [4.0, 7.97, 8.03], [7.83, 9.68, 10.48], [8.15, 4.7, 9.47], [7.42, 3.53, 7.24], [8.98, 1.77, 8.8], [1.48, 8.18, 8.89], [5.64, 6.06, 0.74], [9.23, 0.25, 3.29], [9.38, 2.09, 5.95], [3.18, 2.81, 7.67], [9.52, 3.02, 3.55], [8.16, 5.57, 5.82], [9.81, 9.99, 8.66], [2.28, 5.63, 7.94], [2.53, 4.78, 2.04], [6.25, 1.42, 1.76], [3.97, 1.99, 4.75], [0.59, 2.89, 8.28], [3.57, 1.01, 10.5], [1.51, 4.0, 4.45], [1.42, 1.87, 5.98], [8.98, 1.9, 0.72], [5.55, 10.06, 4.98], [0.2, 7.85, 6.22], [7.27, 7.02, 9.78], [6.2, 1.04, 9.97], [0.03, 10.43, 5.75], [10.04, 9.28, 1.22], [9.25, 4.33, 1.2], [3.96, 2.27, 2.21], [0.1, 5.27, 6.42], [5.19, 7.5, 5.58], [0.09, 5.34, 9.34], [0.95, 3.5, 0.26], [3.01, 9.95, 5.44], [5.51, 1.72, 6.74], [5.38, 7.43, 3.01], [7.0, 2.21, 4.07], [3.4, 3.71, 10.23], [6.65, 7.79, 7.67], [4.2, 10.25, 2.59], [4.29, 10.4, 7.9], [7.18, 10.26, 7.64], [2.26, 9.43, 0.67], [3.41, 6.65, 10.53]], "Zr": [[1.93, 5.29, 10.3], [6.48, 6.07, 4.23], [7.53, 5.69, 7.84], [0.43, 4.2, 2.44]]}}, "density": {"method": "The volume that VASP's r²SCAN+rVV10 gave after the learned potential's quench.", "known_error": "It was 4% from the measured density (root mean square) in 45 oxide glasses and dense films.", "g_per_cm3": 9.2}, "thermal_conductivity": {"method": "Calculated by the harmonic theory of Allen and Feldman, in r²SCAN+rVV10 without spin, by our plane-wave PAW DFT code. That relaxed the cell's atoms again at its volume, to 0.003 eV/Å, and found its force constants by perturbation theory, at 500 eV and Γ. They were interpolated to 4×4×4 wavevectors, with the long-ranged forces of the Born charges. A mode's diffusivity sums its couplings to the others by the heat flux, and we gave that sum's delta function a Gaussian's standard deviation of 1.1 meV, which is four spacings of the lower half of the modes. The modes have Bose–Einstein statistics, and the structure is frozen at every temperature. Anharmonicity, the long free paths of sound waves, any electrons' heat and a film's interfaces are left out.", "known_error": "It usually reads low, and it failed its check on films. For about 55 bulk oxide glasses at room temperature, it gave a median 0.8 of the measured value, and 0.65 to 1.1 for eight in ten. About a quarter of those were measured as diffusivities, which we multiplied by our own heat capacities. For 19 oxide and nitride films the median was 0.8 too, but that range was 0.5 to 1.6, and it predicted the changes between one laboratory's films no better than assuming none. In–Zn and In–Ga–Zn oxides read 0.45 to 0.75, and no oxide of Hf or Zr could be checked. Other temperatures are nearly unchecked, and the cold values can be much lower still, as Si₃N₄'s was at 100 K.", "at_300_k_w_per_m_k": 0.948, "along_x_y_and_z_at_300_k_w_per_m_k": [0.936, 0.987, 0.921], "by_temperature_w_per_m_k": {"100 K": 0.464, "150 K": 0.643, "200 K": 0.779, "250 K": 0.877, "300 K": 0.948, "400 K": 1.04, "500 K": 1.09, "600 K": 1.11}}, "dielectric_response": {"method": "Perturbation theory in r²SCAN+rVV10 by our DFT code, on a shifted 2×2×2 mesh, with the ions' part from the harmonic modes at Γ. One soft mode can dominate that part in a cell.", "known_error": "These weren't themselves checked against measurements. In 356 oxide cells both constants were a median 2% above those of a method in VASP, whose static constant erred by about 25% against measured oxides. That one was 1.6 to 1.8 times too high for five of nine films with much La or Zr, and only 0.4 to 0.6 of the four highest measured constants, those of Nb₂O₅, SrTa₂O₆, LaLuO₃ and a bismuth borate.", "electronic_dielectric_constant": 4.55, "static_dielectric_constant": 22.9, "mean_born_charges_e": {"Hf": 5.03, "O": -2.53, "Zr": 5.26}}, "notes_on_the_results": {"remarks": ["2 of the 6 melts showed Bragg peaks at first, and ended amorphous only when cooled again, faster."]}, "run_times": ["r²SCAN+rVV10 relaxation, perturbation theory with a field and Allen–Feldman sums in our DFT code (99 atoms): 885 s on 16 vCPUs (AMD EPYC)."]}